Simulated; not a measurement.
{"property": "energy of a planar fault", "host": "InN", "host_structure": "wurtzite", "fault": "I1 stacking fault on (0 0 0 1)", "condition": "−3% of normal strain", "series": ["The I1 stacking fault on (0 0 0 1) in wurtzite InN, by normal strain"], "definition": "The energy is the excess over the perfect crystal, for each unit of the fault's area. The strain lies along the normal, with the plane's lattice held. Every functional's energy is at r²SCAN's constant normal stress, and counts the work done against that, which is most of the strain's effect, so their agreement on it says little.", "method": "r²SCAN, with plane waves and PAW, in a periodic cell of 34 atoms with no vacuum, and one fault in its 47 Å. The stacking defines the structure, so none was searched for. The atoms and the cell relaxed along the normal, keeping the threefold symmetry. The plane waves faded out smoothly about a cutoff of 510 eV, with Gaussian smearing of 0.01 eV, and energies are taken to zero width. It was relaxed on 8×8×1 (generalised) k-points, and its energy is on 13×13×1 (generalised). The DFT code's search for lower electronic states ran on each final structure, and included magnetic ones. HSE06, PBEsol and LDA repeated it as single points on r²SCAN's structures, at 480, 480 and 480 eV. The structures were scaled by 0.998 for PBEsol and 0.988 for LDA, which brings the pure host to that functional's own volume. HSE06 took the coarser mesh, and its energies add r²SCAN's change from that to the finer one. TASK gave band edges alone. There is no spin–orbit coupling, and no vibration or temperature. Neighbours are listed out to 2.64 Å, or to 1.22 times the nearest one's distance if that is more.", "known_errors": "Against measured intrinsic, I2 and single Shockley faults in 20 semiconductors, the median error was 10% (6 mJ/m²) in r²SCAN, 11% in HSE06, 18% in PBEsol and 29% in LDA. r²SCAN missed by a factor of 1.7 to 4.6 in ZnO, where it was low, and in GaN, InN, BeO, ZnS and ZnSe, where it was high. Other stackings' energies weren't checked. Cells half as long again moved 14 faults' energies by 1.2 mJ/m² (0.5%) on average, and at most by 9 (2.5%). The effect of strain or of carriers hasn't been checked against measurements.", "fault_energy_mJ_per_m2": {"r2SCAN": 58.9, "HSE06": 69.9, "PBEsol": 49.6, "LDA": 48.3}, "agreement": "The methods agree on the sign. They span 21.6, or 38% of their mean size.", "band_edges": {"about": "These are one-electron levels of the repeated cell, with no exciton. Each shift is from the perfect crystal's edge, aligned by the atoms' potentials midway between faults, and a narrowing over the gap means that the bands overlap. r²SCAN looked for the edges at the crystal's valleys and along lines of the plane's zone, and the other functionals took its best k-points, which are in the cell's first two reciprocal vectors. A share is a level's within 5 Å of a fault's middle, where 24% of the atoms lie. A level that the fault binds weakly or repels depends on the faults' spacing, and on the field that their steps of potential leave between them. A shift away from the gap comes from the repetition, and a lone fault has none. Against 12 measured falls of an exciton's energy at stacking faults, HSE06's narrowing had a median error of 23% (0.03 eV). It was within 15% for six of seven faults in 4H-SiC and 78% too large for the (4,1) fault, and 31 to 52% too small in GaN, ZnO and GaAs. Other boundaries' levels weren't checked. Cells half as long again moved five narrowings by 0.02 eV (14%) on average, and more than doubled 3C-SiC's, which is polar.", "HSE06": {"perfect_gap_eV": 0.82, "narrowing_eV": 0.03, "last_filled_level": {"shift_eV": 0.008, "share_near_a_fault": 0.25, "k_in_the_plane": [0.0, 0.0]}, "first_empty_level": {"shift_eV": -0.021, "share_near_a_fault": 0.26, "k_in_the_plane": [0.0, 0.0]}}, "r2SCAN": {"perfect_gap_eV": 0.21, "narrowing_eV": 0.039, "last_filled_level": {"shift_eV": 0.022, "share_near_a_fault": 0.25, "k_in_the_plane": [0.025, 0.0]}, "first_empty_level": {"shift_eV": -0.017, "share_near_a_fault": 0.25, "k_in_the_plane": [0.0, 0.0]}}, "TASK": {"perfect_gap_eV": 0.719, "narrowing_eV": 0.032, "last_filled_level": {"shift_eV": 0.008, "share_near_a_fault": 0.24, "k_in_the_plane": [0.0, 0.0]}, "first_empty_level": {"shift_eV": -0.024, "share_near_a_fault": 0.27, "k_in_the_plane": [0.0, 0.0]}}, "agreement_on_the_narrowing": "The methods agree on the sign. They span 0.009, or 27% of their mean size."}, "rise_in_an_electron's_potential_energy_across_the_fault_towards_the_cation_face_eV": {"r2SCAN": -0.139, "HSE06": -0.167, "PBEsol": -0.118, "LDA": -0.121}, "at_the_fault_r2SCAN": {"energy_for_each_cell_of_the_plane_meV": 40.1, "area_of_that_cell_ang2": 10.9, "on_the_coarser_mesh_mJ_per_m2": 59.1, "expansion_along_the_normal_ang": 0.029, "layers_by_cubic_or_hexagonal_stacking": "hhhhhhhhchhhhhhhh", "nearest_inequivalent_atoms": [{"element": "N", "height_ang": -4.49, "stacking": "hexagonal", "neighbours_ang": "4 In at 2.144", "bader_charge_e": -1.57}, {"element": "In", "height_ang": -3.86, "stacking": "hexagonal", "neighbours_ang": "4 N at 2.144", "bader_charge_e": 1.57}, {"element": "N", "height_ang": -1.71, "stacking": "hexagonal", "neighbours_ang": "4 In at 2.144", "bader_charge_e": -1.56}, {"element": "In", "height_ang": -1.08, "stacking": "cubic", "neighbours_ang": "3 N at 2.144, 1 N at 2.154", "bader_charge_e": 1.56}, {"element": "N", "height_ang": 1.08, "stacking": "cubic", "neighbours_ang": "3 In at 2.145, 1 In at 2.154", "bader_charge_e": -1.55}, {"element": "In", "height_ang": 1.71, "stacking": "hexagonal", "neighbours_ang": "4 N at 2.145", "bader_charge_e": 1.55}, {"element": "N", "height_ang": 3.86, "stacking": "hexagonal", "neighbours_ang": "4 In at 2.144", "bader_charge_e": -1.57}, {"element": "In", "height_ang": 4.49, "stacking": "hexagonal", "neighbours_ang": "4 N at 2.144", "bader_charge_e": 1.57}]}, "perfect_crystal_r2SCAN": {"space_group": "P6_3mc (186)", "unstrained_cell_to_which_the_indices_refer": {"a_ang": 3.548, "b_ang": 3.548, "c_ang": 5.722, "alpha": 90.0, "beta": 90.0, "gamma": 120.0}, "bulk_modulus_at_fixed_shape_and_sites_GPa": 140, "unstrained_gap_eV": 0.08, "stress_xx_yy_zz_GPa_tension_positive": [-3.1, -3.1, -6.8], "atoms": [{"element": "N", "neighbours_ang": "3 In at 2.142, 1 In at 2.148", "bader_charge_e": -1.57}, {"element": "In", "neighbours_ang": "3 N at 2.142, 1 N at 2.148", "bader_charge_e": 1.57}]}, "structure_r2SCAN": {"space_group": "R3m (160)", "cell_ang": [[3.548, 0.0, 0.0], [1.774, 3.072, 0.0], [-1.774, 1.024, 47.207]], "atoms_ang": ["In 0.000 0.000 -0.014", "N 1.774 3.072 2.133", "In 3.548 2.048 2.762", "N 3.548 2.048 4.909", "In 1.774 3.072 5.538", "N 1.774 3.072 7.685", "In 3.548 2.048 8.314", "N 3.548 2.048 10.460", "In 1.774 3.072 11.089", "N 1.774 3.072 13.236", "In 3.548 2.048 13.865", "N 3.548 2.048 16.012", "In 1.774 3.072 16.641", "N 1.774 3.072 18.788", "In 3.548 2.048 19.417", "N 3.548 2.048 21.563", "In 1.774 3.072 22.197", "N 1.774 3.072 24.351", "In 1.774 1.024 24.988", "N 1.774 1.024 27.134", "In 1.774 3.072 27.763", "N 1.774 3.072 29.910", "In 1.774 1.024 30.539", "N 1.774 1.024 32.686", "In 1.774 3.072 33.315", "N 1.774 3.072 35.462", "In 1.774 1.024 36.090", "N 1.774 1.024 38.237", "In 1.774 3.072 38.866", "N 1.774 3.072 41.013", "In 1.774 1.024 41.642", "N 1.774 1.024 43.789", "In 1.774 3.072 44.418", "N 1.774 3.072 46.565"]}, "run_times": ["r²SCAN relaxation of the perfect crystal, in the DFT code (4 atoms): 14 s on 8 vCPUs (AMD EPYC).", "r²SCAN relaxation of a fault, with single points of it and of the perfect crystal, in the DFT code (34 atoms): 533 s on 16 vCPUs (AMD EPYC).", "HSE06 single points on r²SCAN's structures, in the DFT code (34 atoms): 644 s on 16 vCPUs (AMD EPYC).", "PBEsol search for the perfect crystal's volume, in the DFT code (4 atoms): 5 s on 8 vCPUs (AMD EPYC).", "PBEsol single points on r²SCAN's structures, in the DFT code (34 atoms): 117 s on 16 vCPUs (AMD EPYC).", "LDA search for the perfect crystal's volume, in the DFT code (4 atoms): 6 s on 8 vCPUs (AMD EPYC).", "LDA single points on r²SCAN's structures, in the DFT code (34 atoms): 250 s on 16 vCPUs (AMD EPYC 9755).", "TASK single points on r²SCAN's structures, in the DFT code (34 atoms): 205 s on 16 vCPUs (AMD EPYC)."]}